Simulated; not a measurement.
{"formula": "Cs2Cu2HfSe4", "space_group": "C222", "property": "refractive index and optical absorption", "method": {"name": "r²SCAN+rVV10 by independent particles, moved to HSE06's gap, without excitons, local fields, phonons or spin–orbit coupling", "program": "dft", "known_error": "In our tests on 54 crystals with direct gaps over 1.2 eV, it missed the refractive index measured below the gap by 3% on average, while Abbe numbers were about a quarter too high, and absorption near the edge was often only half the measured."}, "notes": ["The onsets share the error of HSE06's gap. In our tests on nine compounds of Cu with an early transition metal, HSE06 was usually too wide, by 0.3 eV on average, and in two such oxides of Ag it was within 0.25.", "Coordinates of k are in the reciprocal axes of the conventional cell.", "The remaining notes are on the crystal's structure and ground state.", "r²SCAN+rVV10 puts Cu's and Ag's filled d levels too high, so such a compound's gap is typically 0.6 to 1.1 eV too narrow, and can close."], "values": {"refractive_index_at_long_wavelengths": 2.31, "electronic_permittivity": 5.33, "refractive_index_at_589_nm": 2.45, "refractive_index_at_589_nm_by_polarisation": {"along a": 2.5, "along b": 2.35, "along c": 2.49}, "birefringence_at_long_wavelengths": 0.116, "birefringence_at_589_nm": 0.148, "abbe_number": 12, "onset_of_direct_absorption_at_1_per_μm_eV": 3.05, "onset_above_band_gap_eV": 0.36, "onset_of_direct_absorption_at_10_per_μm_eV": 3.81, "direct_absorption_at_589_nm_per_μm": 0, "efficiency_of_an_ideal_solar_cell_0.5_μm_thick_by_direct_absorption_percent": 3.5}, "structure": {"cell": {"a": 5.9, "b": 14.4, "c": 5.904}, "sites": [["Cs", "4k", 0.25, 0.25, 0.2585], ["Cu", "2a", 0, 0, 0], ["Cu", "2c", 0.5, 0, 0.5], ["Hf", "2b", 0, 0.5, 0], ["Se", "8l", 0.2515, 0.4046, 0.7496]], "relaxed_in": "r²SCAN+rVV10", "starting_structure": "a calculated one, made by putting other elements into a structure from the Materials Project or the Crystallography Open Database and relaxing it with the learned potential PET-OMat"}, "ground_state": {"method": "r²SCAN+rVV10", "program": "dft", "energy_above_hull_meV_per_atom": 5, "magnetic_order": "none"}, "notes_on_the_results": {"notes": ["Every transition is moved up by 0.85 eV, which makes the least direct gap 3.02 eV, as in HSE06. The band gap in HSE06 is 2.69 eV, and without phonons nothing is absorbed between the two.", "The transition across r²SCAN+rVV10's least direct gap, at the zone-boundary point k = (0, 1, 0), is allowed: its Kane energy 2|p|²/m is 1.66 eV, as a mean over polarisations (2.6 along a, 0.00 along b and 2.4 along c). That is summed over the 2 transitions within about 0.03 eV of the lowest.", "Some polarisation reaches 1 per μm at 3.03 eV, and at 3.29 eV all of them do, a spread of 0.27 eV. By axis, it is first reached at 3.03 eV along a, 3.29 eV along b and 3.04 eV along c.", "Up to 10 eV, the mean ε₂, smoothed by 0.1 eV, has peaks of 6.8 at 4.3 eV, 6.8 at 6.7 eV and 6.5 at 8.2 eV.", "Sunlight (AM1.5G) offers 4.1 mA/cm² above the band gap of 2.69 eV, of which a film 500 nm thick on a mirror, with no reflection at its front, absorbs 1.6 by direct transitions. With only the radiative loss of a perfect absorber with that gap, a film's efficiency would be 3.5%. With so indirect a gap a real film also absorbs with a phonon's help, as silicon does, and could be far more efficient."]}, "run_times": {"this_property": ["HSE06 single point with band energies (9 atoms, 36 k-points, bands at 6 k-points): 26 s on 16 vCPUs (Intel Xeon).", "r²SCAN+rVV10 single point with independent-particle optics (9 atoms, 72 k-points, 124 bands, k·p interpolation between the k-points): 50 s on 4 vCPUs (AMD EPYC).", "r²SCAN+rVV10 single point with independent-particle optics (9 atoms, 72 k-points, 1 k-point for the optics, 22 empty bands): 57 s on 4 vCPUs (Intel Xeon).", "Together these used 14 vCPU-minutes."]}}